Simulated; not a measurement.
{"formula": "NaC3H2O3N3·H2O", "space_group": "P-1", "property": "band gap", "method": {"name": "HSE06, without phonons or spin–orbit coupling, but for the values that name the coupling", "program": "dft"}, "notes": ["Coordinates of k are in the reciprocal axes of the conventional cell."], "values": {"band_gap_eV": 6.17, "gap_type": "direct", "valence_top_at": "zone-boundary point k = (0, 0.5, 0)", "conduction_bottom_at": "zone-boundary point k = (0, 0.5, 0)", "least_direct_gap_eV": 6.17, "band_gap_with_spin_orbit_eV": 6.17}, "measured": ["Measured: optical gap 5.06 eV (powder, UV/Vis absorption edge)."], "structure": {"cell": {"a": 3.474, "b": 9.087, "c": 9.129, "alpha": 91.43, "beta": 100.5, "gamma": 91.44}, "sites": [["Na", "2i", 0.1707, 0.3786, 0.3697], ["C", "2i", 0.1944, 0.9934, 0.3028], ["C", "2i", 0.249, 0.7309, 0.3431], ["C", "2i", 0.3857, 0.8227, 0.1233], ["O", "2i", 0.1244, 0.1184, 0.346], ["O", "2i", 0.2297, 0.6328, 0.4349], ["O", "2i", 0.4002, 0.5825, 0.7946], ["O", "2i", 0.5082, 0.1903, 0.9991], ["N", "2i", 0.1612, 0.8726, 0.3851], ["N", "2i", 0.3093, 0.9644, 0.1711], ["N", "2i", 0.3527, 0.7078, 0.2105], ["H", "2i", 0.0748, 0.8839, 0.4868], ["H", "2i", 0.3633, 0.0516, 0.1059], ["H", "2i", 0.4512, 0.6442, 0.8854], ["H", "2i", 0.5167, 0.5179, 0.1811]], "relaxed_in": "r²SCAN+rVV10", "starting_structure": "a calculated one from the Alexandria database"}, "ground_state": {"method": "r²SCAN+rVV10", "program": "dft", "energy_above_hull_meV_per_atom": 5, "band_gap_eV": 5.16, "magnetic_order": "none"}, "notes_on_the_results": {"notes": ["Spin–orbit coupling doesn't change the gap in r²SCAN on this structure, and so is taken not to change HSE06's."], "on_the_method": {"known_error": "In our tests on 19 crystals other than halides to which it gave over 6 eV, HSE06 missed the measured gap, mostly an edge of absorption, by 0.65 eV on average, and was usually too narrow."}}, "run_times": {"this_property": ["HSE06 single point with band energies (30 atoms, 20 k-points, bands at 6 k-points): 15 s on 16 vCPUs (Intel Xeon).", "r²SCAN single point, 2 runs (30 atoms): 8 s (40 k-points) and 10 s (144 k-points) on 16 vCPUs (Intel Xeon).", "r²SCAN single point with band energies, 2 runs (30 atoms, 40 k-points): 6 s (bands at 45 k-points) and 11 s (bands at 102 k-points) on 16 vCPUs (Intel Xeon).", "r²SCAN+SOC single point with band energies (30 atoms, 40 k-points, with a search for the band edges over many further k-points): 8 s on 16 vCPUs (AMD EPYC).", "Together these used 15 vCPU-minutes.", "Of these, the runs added for a study of the band edges with spin–orbit coupling (methods run: r²SCAN, r²SCAN+SOC) used 11 vCPU-minutes.", "A calculation may also rest on runs that weren't added for it."]}}